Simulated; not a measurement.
{"formula": "Sr2ZnTeO6", "space_group": "C2/m", "property": "shifts of the vibrations at Γ with pressure", "method": {"name": "harmonic modes at Γ, from force constants by perturbation theory in r²SCAN, in cells with 2% less and more volume, with the shape and atoms relaxed", "program": "The DFT code, with our own scripts for the modes and their slopes", "known_error": "In our tests on 14 insulators without moments, half of 62 measured slopes, all under 10 cm⁻¹ per GPa, were met within 0.4, and nine in ten within 1.1."}, "notes": ["A Grüneisen parameter is −d ln ν/d ln V, and a slope is that times the frequency over the bulk modulus, both at zero pressure and 0 K.", "In our tests, two codes' Grüneisen parameters differed by up to 0.15 for lines above 170 cm⁻¹, and mostly by up to 0.4 for those from 90 to 150, and none under 90 was compared. For a line near 90 cm⁻¹ that pressure softens fast, they were −5.9 and −4.4.", "Polar modes are taken at their transverse frequencies.", "The cell's angles change too, so the axes' changes needn't add up to the volume's.", "Wavevectors q are in the reciprocal axes of the conventional cell.", "The values leave out spin–orbit coupling.", "The remaining notes are on the crystal's structure and ground state.", "The gap of an oxide of Zn, Cd, In or tetravalent Sn in r²SCAN is often half the real one."], "caution": "Some of these results are doubtful; see the notes after them.", "structure": {"cell": {"a": 9.711, "b": 5.612, "c": 5.671, "beta": 125.55}, "sites": [["Sr", "4i", 0.2501, 0, 0.7473], ["Zn", "2a", 0, 0, 0], ["Te", "2d", 0, 0.5, 0.5], ["O", "4i", 0.2598, 0, 0.2032], ["O", "8j", 0.03, 0.2588, 0.292]], "relaxed_in": "r²SCAN", "starting_structure": "a calculated one from the Open Quantum Materials Database"}, "values": {"highest_mode_slope_cm-1_per_GPa": 6.8, "highest_mode_gruneisen_parameter": 1.3, "least_gruneisen_parameter_of_modes_from_50_cm-1": 0.2, "modes": [{"frequency_cm-1": 57, "symmetry": "Bg", "allowed_in": "Raman", "gruneisen_parameter": 2.9, "slope_cm-1_per_GPa": 1.2, "kinetic_energy_and_motion": "O 100%"}, {"frequency_cm-1": 62, "symmetry": "Bg", "allowed_in": "Raman", "gruneisen_parameter": 0.2, "slope_cm-1_per_GPa": 0.1, "kinetic_energy_and_motion": "O 93%"}, {"frequency_cm-1": 135, "symmetry": "Au", "allowed_in": "infrared", "gruneisen_parameter": 3.2, "slope_cm-1_per_GPa": 3.0, "kinetic_energy_and_motion": "Sr 59%, O 23%, Te 16%"}, {"frequency_cm-1": 137, "symmetry": "Bg", "allowed_in": "Raman", "gruneisen_parameter": 2.0, "slope_cm-1_per_GPa": 1.9, "kinetic_energy_and_motion": "Sr 93%"}, {"frequency_cm-1": 140, "symmetry": "Ag", "allowed_in": "Raman", "gruneisen_parameter": 2.0, "slope_cm-1_per_GPa": 1.9, "kinetic_energy_and_motion": "Sr 100%"}, {"frequency_cm-1": 144, "symmetry": "Bu", "allowed_in": "infrared", "gruneisen_parameter": 2.3, "slope_cm-1_per_GPa": 2.4, "kinetic_energy_and_motion": "Sr 62%, Te 16%"}, {"frequency_cm-1": 144, "symmetry": "Ag", "allowed_in": "Raman", "gruneisen_parameter": 1.8, "slope_cm-1_per_GPa": 1.8, "kinetic_energy_and_motion": "Sr 82%, O 18%"}, {"frequency_cm-1": 161, "symmetry": "Bu", "allowed_in": "infrared", "gruneisen_parameter": 1.8, "slope_cm-1_per_GPa": 2.1, "kinetic_energy_and_motion": "Sr 58%, Zn 25%"}, {"frequency_cm-1": 180, "symmetry": "Au", "allowed_in": "infrared", "gruneisen_parameter": 2.65, "slope_cm-1_per_GPa": 3.4, "kinetic_energy_and_motion": "Zn 79%, O 17%"}, {"frequency_cm-1": 189, "symmetry": "Bu", "allowed_in": "infrared", "gruneisen_parameter": 3.05, "slope_cm-1_per_GPa": 4.1, "kinetic_energy_and_motion": "Zn 66%, O 23%"}, {"frequency_cm-1": 191, "symmetry": "Ag", "allowed_in": "Raman", "gruneisen_parameter": 0.92, "slope_cm-1_per_GPa": 1.2, "kinetic_energy_and_motion": "O 81%, Sr 19%"}, {"frequency_cm-1": 193, "symmetry": "Bu", "allowed_in": "infrared", "gruneisen_parameter": 3.15, "slope_cm-1_per_GPa": 4.3, "kinetic_energy_and_motion": "Zn 65%, O 23%"}, {"frequency_cm-1": 249, "symmetry": "Au", "allowed_in": "infrared", "gruneisen_parameter": 0.86, "slope_cm-1_per_GPa": 1.5, "kinetic_energy_and_motion": "O 97%"}, {"frequency_cm-1": 273, "symmetry": "Au", "allowed_in": "infrared", "gruneisen_parameter": 0.9, "slope_cm-1_per_GPa": 1.8, "kinetic_energy_and_motion": "O 99%"}, {"frequency_cm-1": 311, "symmetry": "Bu", "allowed_in": "infrared", "gruneisen_parameter": 0.95, "slope_cm-1_per_GPa": 2.1, "kinetic_energy_and_motion": "O 94%"}, {"frequency_cm-1": 356, "symmetry": "Au", "allowed_in": "infrared", "gruneisen_parameter": 0.51, "slope_cm-1_per_GPa": 1.3, "kinetic_energy_and_motion": "O 53%, Te 43%"}, {"frequency_cm-1": 364, "symmetry": "Bu", "allowed_in": "infrared", "gruneisen_parameter": 0.56, "slope_cm-1_per_GPa": 1.4, "kinetic_energy_and_motion": "O 55%, Te 41%"}, {"frequency_cm-1": 378, "symmetry": "Bu", "allowed_in": "infrared", "gruneisen_parameter": 0.66, "slope_cm-1_per_GPa": 1.8, "kinetic_energy_and_motion": "O 62%, Te 35%"}, {"frequency_cm-1": 399, "symmetry": "Bg", "allowed_in": "Raman", "gruneisen_parameter": 0.71, "slope_cm-1_per_GPa": 2.0, "kinetic_energy_and_motion": "O 100%"}, {"frequency_cm-1": 410, "symmetry": "Ag", "allowed_in": "Raman", "gruneisen_parameter": 0.74, "slope_cm-1_per_GPa": 2.1, "kinetic_energy_and_motion": "O 100%"}, {"frequency_cm-1": 428, "symmetry": "Ag", "allowed_in": "Raman", "gruneisen_parameter": 0.79, "slope_cm-1_per_GPa": 2.4, "kinetic_energy_and_motion": "O 100%"}, {"frequency_cm-1": 545, "symmetry": "Bg", "allowed_in": "Raman", "gruneisen_parameter": 1.92, "slope_cm-1_per_GPa": 7.4, "kinetic_energy_and_motion": "O 100%; stretches Te–O"}, {"frequency_cm-1": 546, "symmetry": "Ag", "allowed_in": "Raman", "gruneisen_parameter": 1.97, "slope_cm-1_per_GPa": 7.6, "kinetic_energy_and_motion": "O 100%; stretches Te–O"}, {"frequency_cm-1": 642, "symmetry": "Au", "allowed_in": "infrared", "gruneisen_parameter": 1.63, "slope_cm-1_per_GPa": 7.4, "kinetic_energy_and_motion": "O 90%; stretches Te–O"}, {"frequency_cm-1": 649, "symmetry": "Bu", "allowed_in": "infrared", "gruneisen_parameter": 1.72, "slope_cm-1_per_GPa": 7.9, "kinetic_energy_and_motion": "O 91%; stretches Te–O"}, {"frequency_cm-1": 657, "symmetry": "Bu", "allowed_in": "infrared", "gruneisen_parameter": 1.59, "slope_cm-1_per_GPa": 7.4, "kinetic_energy_and_motion": "O 91%; stretches Te–O"}, {"frequency_cm-1": 737, "symmetry": "Ag", "allowed_in": "Raman", "gruneisen_parameter": 1.3, "slope_cm-1_per_GPa": 6.8, "kinetic_energy_and_motion": "O 100%; stretches Te–O"}], "bulk_modulus_GPa": 141, "percent_change_of_axes_for_1_percent_of_volume": {"a": 0.33, "b": 0.35, "c": 0.3}}, "ground_state": {"method": "r²SCAN", "program": "dft", "energy_above_hull_meV_per_atom": 6, "magnetic_order": "none"}, "notes_on_the_results": {"notes": ["Its harmonic spectrum, by frozen waves, has a mode of 45i cm⁻¹ at the zone-boundary point q = (1, 0, 0), so the crystal may distort at 0 K, and all of this is for the undistorted structure."]}, "run_times": {"this_property": ["r²SCAN relaxation in a fixed cell, 7 runs (10 atoms, 300 k-points): from 5 s (1 step) to 14 s (4 steps) on 16 vCPUs (AMD EPYC), summing to 67 s.", "r²SCAN DFPT Γ-point phonons with their ground state, 3 runs (10 atoms, 5×5×5 k-mesh): 18 to 21 s each on 16 vCPUs (AMD EPYC), summing to 57 s.", "Together these used 33 vCPU-minutes."]}}